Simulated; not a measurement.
{"formula": "Ba3Ga2HfO8", "space_group": "P-3m1", "property": "effective masses", "method": {"name": "r²SCAN without spin–orbit coupling or phonons, as the bare bands' conductivity masses, averaged over each edge's carriers at 300 K", "program": "The DFT code and BoltzTraP2 26.3.1", "known_error": "We have no test on bands as narrow as its holes', whose masses depend strongly on the functional, and whose real carriers often hop as small polarons, while in our tests the electrons' masses of 12 semiconductors were 8% off HSE06's."}, "notes": ["A carrier's mass is the harmonic mean over directions.", "The distance to the next band is the least at one k-point, among the states within 0.1 eV of the edge.", "The remaining notes are on the crystal's structure and ground state.", "The gap in r²SCAN is typically 20 to 30% too narrow, by our tests."], "structure": {"cell": {"a": 5.815, "c": 7.457}, "sites": [["Ba", "1a", 0, 0, 0], ["Ba", "2d", "1/3", "2/3", 0.3344], ["Ga", "2d", "1/3", "2/3", 0.7756], ["Hf", "1b", 0, 0, 0.5], ["O", "2d", "1/3", "2/3", 0.0127], ["O", "6i", 0.1654, 0.8346, 0.667]], "relaxed_in": "r²SCAN", "starting_structure": "a calculated one from the Alexandria database"}, "values": {"electron_mass_mₑ": 0.44, "electron_masses_by_direction_mₑ": {"in the ab plane": 0.42, "along c": 0.48}, "electron_density_of_states_mass_mₑ": 0.43, "effective_density_of_conduction_states_at_300_K_per_cm3": 7.1e+18, "conduction_bottom_at": "Γ", "distance_to_the_next_conduction_band_eV": 0.49, "hole_mass_mₑ": 5.1, "hole_masses_by_direction_mₑ": {"in the ab plane": 4.1, "along c": 11}, "hole_density_of_states_mass_mₑ": 6.9, "effective_density_of_valence_states_at_300_K_per_cm3": 4.6e+20, "valence_top_at": "K", "distance_to_the_next_valence_band_eV": 0.0}, "ground_state": {"method": "r²SCAN", "program": "dft", "energy_above_hull_meV_per_atom": 47, "magnetic_order": "none"}, "run_times": {"this_property": ["r²SCAN single point with band energies, 3 runs (14 atoms, 48 k-points): from 8 s (bands at 12 k-points) to 18 s (bands at 71 k-points) on 4 vCPUs (AMD EPYC), summing to 36 s.", "r²SCAN single point with band energies, 3 runs (14 atoms, 48 k-points): from 9 s (bands at 179 k-points) to 13 s (bands at 320 k-points) on 16 vCPUs (AMD EPYC), summing to 34 s.", "BoltzTraP2, band interpolation and Boltzmann transport (14 atoms, 4 bands, 268 irreducible k-points): 8 s on 4 vCPUs (AMD EPYC).", "Together these used 12 vCPU-minutes."]}}